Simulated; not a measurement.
{"formula": "BaV2SbO8", "space_group": "P-3", "property": "orbital make-up of the electronic states", "method": {"name": "r²SCAN+U (U = 1 eV on V), with Löwdin's projections of the states", "program": "our DFT code", "known_error": "In our tests on eleven compounds of Cr to Ni, VASP's U, which acts on other orbitals than our DFT code's, gave the d states 1 to 9 points more of the valence edge, in one made the lowest empty state another band's, and moved the d states' centre up by up to 0.4 eV and the anion's p down by up to 0.6 in the five where those were compared, while another choice of orbitals often changes a share by 10 to 60% of itself."}, "notes": ["Our DFT code projects the states on free atoms' orbitals, made orthogonal by Löwdin's method, and our own script averages over energy, so counts and shares are approximate.", "A shell's centre is the mean energy of the middle 80% of its filled states, over all its element's atoms, and its marks are the means around their 10% and 90% points. Its count includes its share of the bonds, so a formally empty shell has one too.", "What a shell has below the lowest energy that is counted, as in the 2s bands of N, O and F, is left out, so its count can be short.", "Energies are from the Fermi level, and states are counted down to −12 eV, or −17 for Ba 5p and Sb 5s. A shell may have gaps between its marks, so its centre is a mean and needn't be a level. Weight in a distant band can pull a mark far out, and the centre too.", "The U lowers the filled states of the shell that it acts on and raises the empty ones, so these figures depend on its size.", "Densities of states are of both spins, and are converged to about 5%, except beside narrow peaks and in dips. Those at the Fermi level are averaged over about 0.1 eV, so beside a steep edge they take in its tail.", "The rest of the states lies in shells that aren't named, such as most elements' outer s, or in no orbital, as between the atoms. Most metals' empty p shells aren't projected on, so their neighbours' counts and shares take in part of that weight.", "The empty d shell of Ba is projected on for the shares, and not for the counts.", "The d shell of Ba is wide enough to take in part of the neighbours' states, so its weight at the Fermi level can be too high.", "These states are calculated without spin–orbit coupling, which would split Ba 5p and Sb 5p.", "The remaining notes are on the crystal's structure and ground state.", "r²SCAN+U can choose the wrong magnetic order, or give one to a crystal that really has none."], "caution": "The crystal's structure or ground state is in some doubt; see the notes after the results.", "structure": {"cell": {"a": 5.353, "c": 7.458}, "sites": [["Ba", "1a", 0, 0, 0], ["V", "2d", "1/3", "2/3", 0.2627], ["Sb", "1b", 0, 0, 0.5], ["O", "2d", "1/3", "2/3", 0.0417], ["O", "6g", 0.0633, 0.3229, 0.3309]], "relaxed_in": "r²SCAN+U (U = 1 eV on V)", "starting_structure": "a calculated one from the Alexandria database"}, "values": {"filled_shells": {"Ba 5p": {"electrons_per_atom": 5.9, "centre_eV": -13.73, "lower_mark_eV": -13.8, "upper_mark_eV": -13.5}, "V 3d": {"electrons_per_atom": 3.0, "centre_eV": -6.01, "lower_mark_eV": -7.7, "upper_mark_eV": -3.1}, "Sb 5s": {"electrons_per_atom": 0.9, "centre_eV": -9.36, "lower_mark_eV": -11.3, "upper_mark_eV": -0.3}, "Sb 5p": {"electrons_per_atom": 1.0, "centre_eV": -8.0, "lower_mark_eV": -8.3, "upper_mark_eV": -6.6}, "O 2p": {"electrons_per_atom": 4.9, "centre_eV": -5.36, "lower_mark_eV": -7.6, "upper_mark_eV": -3.9}}, "states_at_the_fermi_level_per_eV_per_atom": 0.2, "mean_states_per_eV_per_atom_in_ranges_from_the_fermi_level": {"−1.5 to 0 eV": 0.056, "−0.3 to 0 eV": 0.096, "0 to 0.3 eV": 0.25, "0 to 1.5 eV": 0.47}, "shares_at_the_fermi_level_percent": {"V 3d": 46, "O 2p": 22, "Sb 5s": 21, "the rest": 10}, "states_at_the_fermi_level_per_eV_per_atom_of_its_element": {"Ba 5d": 0.012, "V 3d": 0.55, "Sb 5s": 0.5, "Sb 5p": 0.006, "O 2p": 0.066}}, "ground_state": {"method": "r²SCAN+U", "program": "our DFT code", "energy_above_hull_meV_per_atom": 97, "magnetic_order": "ferromagnetic", "kind_of_order_is_decided_in_this_method": false}, "notes_on_the_results": {"notes": ["Within 1.5 eV of the Fermi level the density of states, per eV and atom and averaged over about 0.1 eV, is highest (0.98) at +1.05 eV. It stays above half of that from +0.93 to +1.23 eV. Unaveraged, it is under 0.002, as in a gap or a very light band, from about −3.59 to −0.54 eV.", "The remaining notes are on the crystal's structure and ground state.", "The magnetic order is undecided, since the lowest states are too close to rank with confidence.", "The electrons with a U may settle in several states, and this is the lowest that a search found in this cell.", "The crystal comes out as a metal with its U, which suits insulators: a U favours moments, and an order of charges or orbitals that would open a gap can be missed."]}, "run_times": {"this_property": ["Our DFT code, r²SCAN+U single point with density of states, 2 runs (12 atoms, 320 k-points, 1,764-point k-mesh for the density of states, spin-polarised): 49 to 50 s each on 16 vCPUs (AMD EPYC).", "Of these, the runs added for the analysis of the shells (methods run: r²SCAN+U) used 13 vCPU-minutes.", "Of these, the runs added for the analysis of the Fermi level (methods run: r²SCAN+U) used 13 vCPU-minutes.", "A calculation may also rest on runs that weren't added for it."]}}